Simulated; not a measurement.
{"formula": "K2MgU2Te6", "space_group": "C2/m", "property": "plasma frequency and Fermi velocity", "method": {"name": "r²SCAN+rVV10", "program": "The DFT code and BoltzTraP2 26.3.1", "known_error": "In our tests on 28 metals, its plasma frequencies missed the measured ones by 13% in the median and were mostly too high, most of all in the magnets Fe and FeSn, at 1.7 and 2.6 times the measured."}, "notes": ["BoltzTraP2 interpolated the bands from 1080 irreducible k-points. The sums over the Fermi surface are at 300 K, without spin–orbit coupling. The plasma frequency is Drude's, unscreened. All electrons are taken to have one mean free path λ, which isn't calculated. Correlations that make electrons heavier are left out.", "In reality an actinide's 5f bands are much changed by spin–orbit coupling and by correlation, which are left out, so these figures are only a rough guide wherever those bands reach the Fermi level.", "These are the figures of the magnetic order that is given, and can change much with that order.", "The remaining notes are on the crystal's structure and ground state.", "A partly filled 5f shell has several states in r²SCAN, and a calculation can end in one that is up to 0.1 eV per atom above the lowest, with another gap and another ranking of the magnetic orders.", "The ground state's moments on uranium are the spins alone, without the orbital moments that spin–orbit coupling brings. The real moments on uranium, and their order, may be quite different, or they may vanish.", "DFT can miss strong correlation in the 5f bands of uranium, so the real states at the Fermi level may be quite different.", "r²SCAN+rVV10 can give a metal moments that are too large, or that the real one lacks, and can choose the wrong order."], "caution": "Some of these results are doubtful; see the notes after them.", "structure": {"cell": {"a": 7.562, "b": 13.107, "c": 8.629, "beta": 107.1}, "sites": [["K", "4g", 0, 0.1678, 0], ["Mg", "2c", 0, 0, 0.5], ["U", "4h", 0, 0.3325, 0.5], ["Te", "4i", 0.2646, 0, 0.2902], ["Te", "8j", 0.2366, 0.1634, 0.708]], "relaxed_in": "r²SCAN+rVV10", "starting_structure": "a calculated one from the Alexandria database"}, "values": {"plasma_frequency_eV": 0.22, "rms_fermi_velocity_1e5_m_per_s": 0.89, "resistivity_times_mean_free_path_1e-16_ohm_m2": null, "lowest_plasma_frequency_eV": 0.02, "highest_plasma_frequency_eV": 0.3, "resistivity_times_mean_free_path_along_best_axis_1e-16_ohm_m2": 554, "resistivity_times_mean_free_path_along_worst_axis_1e-16_ohm_m2": null, "spin_polarisation_of_current_percent": 100}, "ground_state": {"method": "r²SCAN+rVV10", "program": "dft", "energy_above_hull_meV_per_atom": 44, "magnetic_order": "ferromagnetic", "kind_of_order_is_decided_in_this_method": false}, "notes_on_the_results": {"notes": ["Those differ slightly, which adds to the error of any difference between the runs, and can by itself fail a check.", "The plasma frequency is 0.30 eV along b, 0.23 along a and 0.02 normal to the ab plane, with a root mean square of 0.22.", "The resistivity times λ is 554 × 10⁻¹⁶ Ω m² along b, 887 along a and 42000 normal to the ab plane, with a harmonic mean of 1000. A product of over 999 isn't given as a value, since it is only rough, and the k-mesh's noise can make it far too low.", "The mean plasma frequency is 0.22 eV for the majority spin and 0.00 eV for the minority spin, which add in squares. In these sums the two spins have 0.09 and 0.00 states per eV and atom. With one relaxation time, the current's spin polarisation is 100%, in favour of the majority spin.", "A plasma frequency under 0.2 eV may be mostly the k-mesh's noise.", "In this method it has few carriers, whose number rests on a slight overlap of the bands, so these figures are only rough.", "The remaining notes are on the crystal's structure and ground state.", "The magnetic order is undecided, since the states that were compared may fill their orbitals differently.", "The ground state's bands, in r²SCAN+rVV10, touch or overlap only slightly, and that functional can close a real gap.", "Spin–orbit coupling takes the ground state's density of states at the Fermi level from 0.15 to 0.20 per eV per atom."]}, "run_times": {"this_property": ["r²SCAN+rVV10 single point with band energies, 5 runs (11 atoms, 100 k-points, spin-polarised): from 28 s (bands at 55 k-points) to 99 s (bands at 540 k-points) on 16 vCPUs, summing to 7.0 min.", "r²SCAN+rVV10 single point with band energies, 8 runs (11 atoms, 100 k-points, spin-polarised): from 79 s (bands at 320 k-points) to 10 min (bands at 160 k-points) on 16 vCPUs, summing to 34 min.", "BoltzTraP2, band interpolation and Boltzmann transport, 4 runs (11 atoms, 4 bands): from 3 s (398 irreducible k-points) to 6 s (1,080 irreducible k-points) on 4 vCPUs (AMD EPYC), summing to 18 s.", "Together these used 11 vCPU-hours."]}}